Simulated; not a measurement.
{"formula": "Sr2Al6O11", "space_group": "Pnnm", "property": "point defect", "of": {"defect": "F on O's site", "site": ["O", "8h", 0.1773, 0.5482, 0.1583]}, "method": {"name": "HSE06 supercell at one k-point, with the atoms relaxed from where r²SCAN left them after a search in PBEsol, and corrected for its size, with r²SCAN's changes of energy in a larger supercell of 304 atoms", "program": "VASP 6.6.1, with our DFT code for the band gap and the permittivities, and pydefect 0.10.1 for the correction", "known_error": "Twenty donors' levels were 0.13 eV from measured ones on average, but the eight deeper than 0.1 eV were 0.3 off and the worst 1.2; those tests had no larger supercell and no relaxation in the hybrid."}, "notes": ["Only the nearest neighbours are listed, so longer bonds may be left out. An element's sites are numbered in the order in which the structure lists them.", "The remaining notes are on the crystal's structure and ground state.", "The gap in r²SCAN is typically 20 to 30% too narrow, by our tests."], "caution": "Some of these results are doubtful; see the notes after them.", "values": {"host_band_gap_eV": 5.94, "stable_charges": null, "transition_levels": [{"charges": "+1/-1", "above_valence_band_eV": null, "below_conduction_band_eV": null}]}, "structure": {"cell": {"a": 4.883, "b": 21.936, "c": 8.404}, "sites": [["Sr", "4g", 0.0392, 0.1545, 0], ["Sr", "4g", 0.3818, 0.6386, 0], ["Al", "2a", 0, 0, 0], ["Al", "2c", 0, 0.5, 0], ["Al", "4e", 0, 0, 0.3331], ["Al", "8h", 0.0085, 0.4256, 0.321], ["Al", "8h", 0.1191, 0.286, 0.2054], ["O", "4g", 0.062, 0.2966, 0], ["O", "4g", 0.3294, 0.4551, 0], ["O", "4g", 0.3267, 0.0558, 0], ["O", "8h", 0.0033, 0.6537, 0.3187], ["O", "8h", 0.0246, 0.7843, 0.2629], ["O", "8h", 0.1504, 0.9513, 0.163], ["O", "8h", 0.1773, 0.5482, 0.1583]], "relaxed_in": "r²SCAN", "starting_structure": "a measured one from the Crystallography Open Database"}, "ground_state": {"method": "r²SCAN", "program": "our DFT code", "energy_above_hull_meV_per_atom": 0, "magnetic_order": "none"}, "notes_on_the_results": {"notes": ["Charges from +1 to −1 were calculated, in a supercell of 152 atoms whose images lie 9.7 Å apart. There, at one mean-value k-point, away from Γ, VASP relaxed 40 defect structures with PBEsol, and then, with r²SCAN, the best at each charge that the defect held. A relaxation stops, often at its first step in the second functional, once it is predicted to gain under 4 meV more in the first or 8 meV in the second, and that gain is counted. One that runs out of steps may have up to 50 meV left. The size correction (after Kumagai and Oba) uses a static permittivity of 9.9 to 11.2 by axis. Each of three sites of O had its own search through the charges. The numbers here are for the site O7, on which the defect costs least in PBEsol at a charge of +1. Of the seven sites that O has, only three were calculated.", "VASP then relaxed the perfect cell and three of the defect's structures in HSE06, on the same lattice. The perfect cell's atoms moved by up to 0.01 Å, which gained 0.02 eV, and the defect's structures were given the same moves beforehand. The valence-band top is the perfect cell's highest level, moved by r²SCAN's step from its k-point to the true top. The gap of 5.94 eV is HSE06's by our DFT code on r²SCAN's structure, plus the 0.01 eV by which relaxing widened it at the cell's k-point.", "With r²SCAN, VASP also relaxed the states that are stable or nearly so in a larger supercell, of 304 atoms whose images lie 12.9 Å apart, and corrected them likewise. That changed their energies by −0.01 eV at +1 and +0.05 eV at −1. HSE06 wasn't run in that cell, and its energies at those charges are given the same changes.", "As the Fermi level rises through the gap, the defect's charge seems to go from +1 to −1. (+1/−1) isn't settled: at a charge of 0, the search for a trapped electron found only one that has at most a quarter of its orbital on any one atom, and whose depth this method can't give. Such a carrier can still be a small polaron that one atom shares with its neighbours. By r²SCAN or r²SCAN+rVV10, with the self-interaction taken out, most that we examined had over two thirds of their orbital on seven atoms. Whatever that state's energy, the charges +1 and −1 cross 5.65 eV above the valence-band top and 0.29 eV below the conduction-band bottom, so the donor level is at least that deep. The charge of −1 may not be stable at all, since the state at a charge of 0 may lie lower.", "Counting from the valence-band top, the study from r²SCAN's energies, in HSE06's gap of 5.93 eV on r²SCAN's structure, has (+1/−1) unsettled at 5.73 eV.", "At a charge of +1, it has 3 Al at 1.77 to 2.11 Å and 1 Sr at 2.73 Å, where O had 3 Al at 1.74 to 1.91 Å and 1 Sr at 2.58 Å. At a charge of −1, it has 1 Al at 1.93 Å and 2 Sr at 2.30 to 2.39 Å, where O had 3 Al at 1.74 to 1.91 Å and 1 Sr at 2.58 Å (of which 2 Al are now 2.76 to 3.55 Å away), and lies 1.8 Å off the site.", "The defect's own relaxation in HSE06 gained 0.01 eV at +1 and 0.02 eV at −1.", "The levels on the other sites are only for information, and are from r²SCAN's energies in the first supercell, counted from HSE06's valence-band top. On O6 it costs 0.25 eV more in mid-gap, and has (+1/−1) unsettled at 5.49 eV. On O1 it costs 0.63 eV more in mid-gap, and has (+1/0) at 4.55 eV; (0/−1) unsettled at 5.34 eV. So a lower state on another site may have been missed.", "These further numbers aren't settled. A state at a charge of 0 isn't counted, since a carrier is held only weakly or loosely, and a distortion that wasn't calculated might trap it. If it is counted, then by HSE06's own states, at +1, 0 and −1, (+1/0) lies 0.44 eV inside the conduction band, and the uncounted state at a charge of 0 misses being stable by 0.73 eV.", "HSE06 often makes so wide a gap too narrow, by a few tenths of an eV or, in the widest, by over 2 eV, so levels may lie further from one edge or both than is given, and one just inside the true gap may be missed."]}, "run_times": {"this_property": ["Our DFT code, r²SCAN single point (76 atoms, 12 k-points): 35 s on 4 vCPUs (Intel Xeon 6975P-C).", "Our DFT code, HSE06 single point with band energies (76 atoms, 8 k-points, bands at 4 k-points): 5.3 min on 32 vCPUs (AMD EPYC).", "Our DFT code, r²SCAN single point with band energies (76 atoms, 24 k-points, bands at 4 k-points): 20 s on 16 vCPUs (AMD EPYC).", "Our DFT code, r²SCAN DFPT Γ-point phonons, permittivity and Born charges with their ground state (76 atoms, 12 k-points, further k-points of its own for the field's response): 8.7 min on 16 vCPUs (AMD EPYC).", "pydefect, finite-size charge corrections, 57 runs: 2 to 5 s each on 4 vCPUs, summing to 2.5 min.", "Its runs, timed or not, include those on the perfect crystal, and the semilocal search for the defect's structures."]}}